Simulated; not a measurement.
{"formula": "Nb4Co4Si7", "space_group": "I4/mmm", "property": "relaxed structure and formation energy", "method": {"name": "r²SCAN", "program": "dft", "known_error": "On alloys and other crystals with few anions or none in our tests, it missed measured formation enthalpies by 0.05 eV per atom and volumes by 1.5% on average."}, "notes": ["A learned potential took the relaxation's first steps, and DFT finished it. No distortion of lower symmetry was looked for, except any that an order of spins or orbitals brings, so the crystal may be unstable against one.", "The hull is built from a list of measured and predicted phases of these elements, in the same method. Most of those were relaxed by a learned potential and then loosely by DFT, which in a few left the potential's cell as it was.", "In our tests the cohesive energies of 22 transition metals missed by 0.4 eV per atom on average, and a compound carries its elements' errors in proportion.", "The states at the Fermi level are averaged over about 0.1 eV.", "A label such as Nb1 counts that element's sites, in the structure's order.", "The formation energy is relative to bcc Nb, ferromagnetic fcc Co (lower in r²SCAN than its usual form) and diamond Si.", "Our list of phases has no other structure of this formula, so none was compared.", "r²SCAN puts the magnetic metals Cr, Fe and Co too low in energy beside many of their compounds, so one that has been made can seem unstable, most of all where that element is among its competing phases. In our tests, the formation energies of CoSb, Co₂P, Zr₂Co, HfCo₂, FeGe, FeSi and Cr₃Si lay about 0.1 to 0.2 eV per atom above measured ones, but those of Pt's alloys with Cr or Fe (CrPt₃, FePt, FePt₃ and Fe₃Pt) lay about as far below."], "structure": {"cell": {"a": 12.489, "c": 4.949}, "sites": [["Nb", "8h", 0.3659, 0.3659, 0], ["Nb", "8i", 0.1916, 0, 0], ["Co", "16k", 0.1487, 0.6487, 0.25], ["Si", "4e", 0, 0, 0.2508], ["Si", "8h", 0.2092, 0.2092, 0], ["Si", "8i", 0.4054, 0, 0], ["Si", "8j", 0.2007, 0.5, 0]], "relaxed_in": "r²SCAN", "before_relaxation": {"source": "a calculated one from the Materials Project", "space_group": "I4/mmm", "cell": {"a": 12.51, "c": 4.956}, "sites": [["Nb", "8h", 0.3659, 0.3659, 0], ["Nb", "8i", 0.1918, 0, 0], ["Co", "16k", 0.1485, 0.6485, 0.25], ["Si", "4e", 0, 0, 0.2506], ["Si", "8h", 0.2095, 0.2095, 0], ["Si", "8i", 0.4055, 0, 0], ["Si", "8j", 0.2003, 0.5, 0]]}}, "values": {"formation_energy_eV_per_atom": -0.639, "energy_above_hull_meV_per_atom": 0, "cohesive_energy_eV_per_atom": 5.79, "band_gap_eV": 0.0, "states_at_fermi_level_per_eV_per_atom": 0.5, "unenhanced_sommerfeld_coefficient_mJ_per_K2_per_mol_of_atoms": 1.18, "density_g_per_cm3": 6.92, "volume_Å3_per_atom": 12.86, "magnetic_order": "none", "dimensions_of_bonding": 3, "is_polar": false, "nearest_neighbours_Å": {"Co–Si": 2.29, "Si–Si": 2.36, "Nb–Si": 2.62}, "neighbours": {"Nb1 and Nb2": "7 Si at 2.62 to 2.82 Å, 4 Co at 2.99 Å and 6 Nb at 3.07 to 3.38 Å", "Co": "6 Si (2 at 2.29, 2 at 2.32 and 2 at 2.33 Å), 2 Co at 2.47 Å and 4 Nb at 2.99 Å [distorted icosahedron]", "Si1": "2 Si at 2.47 and 2.48 Å and 8 Nb (4 at 2.67 and 4 at 2.70 Å)", "Si2": "4 Co at 2.29 Å and 5 Nb (2 at 2.62, 1 at 2.77 and 2 at 2.81 Å)", "Si3": "4 Co at 2.33 Å, 5 Si (1 at 2.36, 2 at 2.77 and 2 at 2.81 Å) and 1 Nb at 2.67 Å", "Si4": "4 Co at 2.32 Å, 4 Nb (2 at 2.66 and 2 at 2.82 Å) and 4 Si (2 at 2.77 and 2 at 2.81 Å) [distorted icosahedron]"}, "lowest_mixture_of_other_formulas": [{"formula": "Nb2CoSi2", "space_group": "Immm", "share_of_atoms": 0.667, "formation_energy_eV_per_atom": -0.686, "structure_is_by_analogy": true}, {"formula": "CoSi2", "space_group": "Fm-3m", "share_of_atoms": 0.2, "formation_energy_eV_per_atom": -0.401, "structure_is_from": "the Materials Project"}, {"formula": "CoSi", "space_group": "P2_13", "share_of_atoms": 0.133, "formation_energy_eV_per_atom": -0.479, "structure_is_from": "the Materials Project"}], "energy_above_that_mixture_meV_per_atom": -38}, "notes_on_the_results": {"notes": ["The relaxed crystal is itself among the listed phases, one from the Materials Project, and the Materials Project or the COD lists a sample in its space group.", "No lower state came from starting with parallel or opposed spins."]}, "run_times": {"relaxation_and_ground_state": ["r²SCAN single point, 3 runs (30 atoms): from 22 s (81 k-points, light settings) to 60 s (24 k-points, spin-polarised) on 4 vCPUs (AMD EPYC), summing to 1.8 min.", "r²SCAN single point, 10 runs: from 13 s to 1.8 min (both of those: 30 atoms, 81 k-points, spin-polarised, light settings) on 16 vCPUs, summing to 9.7 min.", "r²SCAN relaxation (30 atoms, 160 k-points, 6 steps): 1.7 min on 16 vCPUs (Intel Xeon).", "r²SCAN single point with band energies (30 atoms, 160 k-points, bands at 82 k-points): 37 s on 16 vCPUs (AMD EPYC).", "Together these used 3.3 vCPU-hours."]}}